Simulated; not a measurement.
{"formula": "RaCuAmO2(BO3)", "space_group": "P4bm", "property": "magnetic ground state among collinear orders", "method": {"name": "r²SCAN+U (U = 3 eV on Cu)", "program": "dft", "known_error": "It can choose the wrong order, or give one to a crystal that really has none, and on three antiferromagnets of divalent Cu in our tests, r²SCAN with a U made the strongest coupling 1.3 to 1.9 times the measured one."}, "notes": ["The moments are spins alone, and a site's is that within a sphere whose radius is about 0.4 of its atom's shortest bond.", "The values with spin–orbit coupling rest on a further run, with no atom moved and the spins started along c. All the others leave it out.", "Nearly all the compounds of Am and Ra from which the hull is built are copies of like elements' compounds, so a missing competing phase is likelier than usual.", "A partly filled 5f shell has several states in r²SCAN, and a calculation can end in one that is up to 0.1 eV per atom above the lowest, with another gap and another ranking of the magnetic orders. In our tests against measurement, r²SCAN bound trivalent americium too weakly, by about 0.8 eV for each Am atom, and tetravalent by 0.4. So it can make americium divalent where it really isn't.", "The moments on americium are the spins alone, without the orbital moment. In trivalent americium, the usual kind, the orbital moment cancels the spin, so americium may really have no moment.", "r²SCAN puts the filled 5f levels of americium too high and the empty ones too low, so the real gap may be much wider than r²SCAN's, as it was by 1.5 to 2 eV in our tests of three dioxides.", "The ground state's two gaps alone don't show whether spin–orbit coupling has inverted the bands.", "With spin–orbit coupling a gap in r²SCAN+U is usually too narrow, unless the bands are inverted, so it needn't be nearer the real one than the gap without."], "caution": "Some of these results are doubtful; see the notes after them.", "structure": {"cell": {"a": 5.554, "c": 7.601}, "sites": [["Ra", "2a", 0, 0, 0], ["Cu", "2b", 0.5, 0, 0.2848], ["Am", "2a", 0, 0, 0.4958], ["B", "2b", 0.5, 0, 0.7557], ["O", "2b", 0.5, 0, 0.9379], ["O", "4c", 0.155, 0.655, 0.6689], ["O", "4c", 0.2513, 0.7513, 0.2987]], "relaxed_in": "r²SCAN+U (U = 3 eV on Cu)", "starting_structure": "a guess, made by putting other elements into another crystal's structure, with its cell estimated from like compounds, by learned potentials and a fit to DFT's volumes"}, "values": {"magnetic_order": "antiferromagnetic", "kind_of_order_is_decided_in_this_method": true, "net_moment_μB_per_formula_unit": 0.0, "site_moments_μB": {"Cu": [0.56, -0.56], "Am": [5.51, -5.51]}, "with_spin_orbit": {"sizes_of_spin_moments_μB": {"Cu": 0.51, "Am": 5.3}}, "without_it_on_the_same_k_points": {"sizes_of_spin_moments_μB": {"Cu": 0.56, "Am": 5.51}}, "list_of_orders": [{"order": "the ground state's order (spins opposed in half of the Am–Cu pairs at 3.19 Å, all of the Cu–Cu pairs at 3.93 Å, all of the Am–Am pairs at 3.93 Å and half of the Am–Cu pairs at 6.63 Å)", "energy_meV_per_magnetic_atom": -53}, {"order": "spins opposed in half of the Am–Cu pairs at 3.19 Å, all of the Cu–Cu pairs at 3.93 Å, none of the Am–Am pairs at 3.93 Å and half of the Am–Cu pairs at 6.63 Å", "energy_meV_per_magnetic_atom": -51}, {"order": "spins opposed in 3/4 of the Am–Cu pairs at 3.19 Å, half of the Cu–Cu pairs at 3.93 Å, half of the Am–Am pairs at 3.93 Å and 1/4 of the Am–Cu pairs at 6.63 Å", "energy_meV_per_magnetic_atom": -32}, {"order": "Am opposed to Cu (spins opposed in all of the Am–Cu pairs at 3.19 Å, none of the Cu–Cu pairs at 3.93 Å, none of the Am–Am pairs at 3.93 Å and all of the Am–Cu pairs at 6.63 Å)", "energy_meV_per_magnetic_atom": 0}]}, "ground_state": {"method": "r²SCAN+U", "program": "dft", "energy_above_hull_meV_per_atom": 50}, "notes_on_the_results": {"notes": ["By their coarse meshes of k-points, the list's energies can be several meV off.", "The lowest calculated mixture of competing phases rests on the fitted energy of Cu, with which that metal's compounds are usually off by 0.1 eV for each of its atoms, and seldom by over 0.3. Alloys and other metal-rich compounds of Cu are left out in r²SCAN+U, and one of them might lower the mixture.", "Spins are opposed in half of the Am–Cu pairs at 3.21 Å and in all of the Am–Am pairs at 3.93 Å. The spins form alternating (100) layers, 2.8 Å apart. The pairs that O bridges at over 140° are Cu–O–Cu at 3.93 Å (174°), all opposed.", "This is the lowest state found from 12 collinear starts. The list's distances and energies, per Cu or Am atom, are from rougher runs with fewer k-points, on the structure relaxed from parallel spins. With the two compared states relaxed and with the full k-points, this state lies 57 meV per Cu or Am atom below the state that parallel spins led to. Some spins of a parallel start turned over by themselves, so there is no relaxed parallel state to compare with. The list leaves out further states, from −32 up.", "The electrons with a U may settle in several states, and this is the lowest that a search found in this cell."]}}